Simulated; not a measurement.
{"formula": "NdMg12", "space_group": "I4/mmm", "property": "optical response and colour of a metal", "method": {"name": "r²SCAN", "program": "our DFT code", "known_error": "In our tests on 21 metals, its reflectance near 633 nm missed the measured one by 4 percentage points in the median, but by 19 to 28 in copper, TiN and AuAl₂, and in an earlier test by 38 in VN."}, "notes": ["The spectrum is that of independent particles, without local fields or spin–orbit coupling. The free electrons' damping isn't calculated, but taken as 0.1 eV. The transitions between bands are smeared by 0.1 eV, and their lifetimes, which would smooth peaks and dips, are left out.", "A reflectance is a flat surface's at normal incidence, and the colour is that of its mirror reflection in daylight. They and ε are means over polarisations. The film is free-standing and has that mean ε, and the sunlight is AM1.5G. The sphere is far smaller than the wavelength, and a value for a range is a mean over photon energy.", "The 4f electrons of Nd are held in the core, so every transition from or to them is missing.", "The lowest plasmon is taken as the first energy at which ε₁ rises through zero with an ε₂ under 2, or under 5 if that zero is sharp. The strongest peak of energy loss can lie far higher. Over 8 eV ε₁ often grazes zero, so the plasmon can be many eV wide, and another zero could have counted. Its energy hasn't been tested against measurement.", "The remaining notes are on the crystal's structure and ground state.", "Nd is calculated as trivalent, with its 4f electrons held in the core, so their moment and levels are left out. Its PAW file is pslibrary's, regenerated with an added f projector that was set by agreement with VASP."], "structure": {"cell": {"a": 10.266, "c": 5.89}, "sites": [["Nd", "2a", 0, 0, 0], ["Mg", "8f", 0.25, 0.25, 0.25], ["Mg", "8i", 0.3518, 0, 0], ["Mg", "8j", 0.2873, 0.5, 0]], "relaxed_in": "r²SCAN", "starting_structure": "a measured one from the Crystallography Open Database"}, "values": {"unscreened_plasma_energy_of_free_electrons_eV": 4.29, "least_unscreened_plasma_energy_over_polarisations_eV": 3.59, "polarisation_of_plasmon_and_onset": "along c", "lowest_plasmon_eV": 11.02, "interband_onset_eV": null, "reflectance_percent": {"450 nm": 81, "550 nm": 78, "633 nm": 79, "650 nm": 78}, "permittivity_at_633_nm": {"ε1": -26, "ε2": 24}, "interband_ε2": {"0.5 eV": 91, "0.75 eV": 64, "1 eV": 51, "1.25 eV": 52, "1.5 eV": 47, "2 eV": 22, "3 eV": 6.1, "5 eV": 1.1}, "plasmonic_quality_−ε1/ε2_at_633_nm": 1.1, "colour_CIELAB": {"L*": 91, "a*": 1, "b*": -2, "C*": 2}, "sunlight_absorbed_by_an_opaque_piece_percent": 24, "daylight_through_a_10_nm_film_percent": 17, "width_of_hyperbolic_range_eV": 0.0, "absorption_of_a_small_sphere_in_water_um2_per_um3": {"400 to 700 nm": 8.7, "700 to 1350 nm": 2.7}, "mean_interband_ε2_from_800_to_2500_nm": 59}, "ground_state": {"method": "r²SCAN", "program": "our DFT code", "energy_above_hull_meV_per_atom": 0, "magnetic_order_without_4f_moments": "none"}, "notes_on_the_results": {"notes": ["The free electrons' plasma energy is 4.29 eV (3.6 across c and 5.4 along c). The plasmon is given for light polarised along c, where the crystal conducts best. With the transitions between bands, the lowest plasmon lies at 11.02 eV, where that polarisation's ε₁ rises through zero and ε₂, with the free electrons' part, is 0.08.", "For light polarised along c, the ε₂ of the transitions between bands is already over 1 at 0.3 eV, the lowest energy that is looked at, so no onset is given. A clear window, in which it stays under 1 just above the plasmon, is looked for only where the plasmon lies under 5 eV.", "The absorption of a small sphere of it in water has no strong, clear peak between 0.5 and 5 eV, but rises to 308 μm² per μm³ by 5 eV. The sphere's plasmon needs ε₁ near −3.5 and a small ε₂."]}, "run_times": {"this_property": ["Our DFT code, r²SCAN single point with independent-particle optics (13 atoms, 180 k-points, 92 empty bands): 30 min on 4 vCPUs (AMD EPYC)."]}}